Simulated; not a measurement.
{"formula": "CsK2TiF6", "space_group": "P2_1/c", "property": "electric field gradients and quadrupole couplings", "method": {"name": "r²SCAN+U (U = 1.4 eV on Ti)", "program": "dft", "known_error": "In our tests on 74 crystals, none a known magnet or with a U, 83 quadrupole couplings lay typically 10% from the measured ones, but small ones can be far off, and in four salts with nearly degenerate d orbitals Fe's Mössbauer splittings were mostly 1.6 to 3 times too large."}, "notes": ["The gradients are for atoms at rest. Vzz is the tensor's principal value of largest size. A coupling is the size of eQVzz/h, for the isotope's tabulated quadrupole moment Q (Stone, IAEA, INDC(NDS)-0833, 2021). A site's number counts its element's sites in the structure's order.", "The gradients are those of the magnetic state, whose order, uneven filling of the orbitals or slight distortion can give a site a gradient or an asymmetry that the structure's symmetry forbids. Where it makes a site's atoms differ, the largest is given. An NQR line leaves out the hyperfine field of that order, which would split it.", "The remaining notes are on the crystal's structure and ground state.", "In our tests on five chlorides and bromides, the gap in r²SCAN with a U was up to 1.5 eV too narrow. We have tested no fluoride, whose gap may be several eV too narrow.", "r²SCAN+U can choose the wrong magnetic order, or give one to a crystal that really has none.", "A U can give moments to a compound with one d electron that really has none, as it does the metal SrVO₃, and VO₂, whose ions really pair."], "caution": "Some of these results are doubtful; see the notes after them.", "values": {"sites": {"Cs": {"Vzz_1e21_V_per_m2": -12.5, "asymmetry": 0.54, "isotope": "133Cs", "quadrupole_coupling_size_MHz": 1.04, "highest_NQR_line_MHz": 0.216}, "K": {"Vzz_1e21_V_per_m2": -1.73, "asymmetry": 0.98, "isotope": "39K", "quadrupole_coupling_size_MHz": 2.52, "highest_NQR_line_MHz": 1.45}, "Ti": {"Vzz_1e21_V_per_m2": 8.29, "asymmetry": 0.24, "Vzz_axis": "at 41° to its shortest bond (to F)", "isotope": "49Ti", "quadrupole_coupling_size_MHz": 49.5, "highest_NQR_line_MHz": 10.6}, "F1": {"Vzz_1e21_V_per_m2": 3.52, "asymmetry": 0.39}, "F2": {"Vzz_1e21_V_per_m2": 4.09, "asymmetry": 0.38}, "F3": {"Vzz_1e21_V_per_m2": 3.77, "asymmetry": 0.35}}}, "structure": {"cell": {"a": 6.233, "b": 6.789, "c": 10.773, "beta": 124.6}, "sites": [["Cs", "2a", 0, 0, 0], ["K", "4e", 0.218, 0.0284, 0.728], ["Ti", "2d", 0.5, 0, 0.5], ["F", "4e", 0.215, 0.1432, 0.4869], ["F", "4e", 0.2393, 0.7167, 0.8769], ["F", "4e", 0.4365, 0.1235, 0.3147]], "relaxed_in": "r²SCAN+U (U = 1.4 eV on Ti)", "starting_structure": "a calculated one from the Alexandria database"}, "ground_state": {"method": "r²SCAN+U", "program": "dft", "energy_above_hull_meV_per_atom": 47, "magnetic_order": "ferromagnetic", "kind_of_order_is_decided_in_this_method": false}, "notes_on_the_results": {"notes": ["Where the asymmetry is near 1, Vzz's sign and axis say little.", "The remaining notes are on the crystal's structure and ground state.", "The magnetic order is undecided, since the lowest states are too close to rank with confidence.", "The electrons with a U may settle in several states, and this is the lowest that a search found in this cell."]}, "run_times": {"this_property": ["r²SCAN+U single point with electric field gradients (20 atoms, 120 k-points, spin-polarised): 51 s on 16 vCPUs (Intel Xeon)."]}}